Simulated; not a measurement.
{"material": "amorphous Ba₂La₂O₅ on GaN", "family": "amorphous insulators on GaN and silicon carbide", "design": {"channel": "GaN", "host": "Ba", "guest": "La", "share": 0.5, "nitrogen": 0}, "what": "one periodic stack of amorphous Ba₂La₂O₅ and GaN(0001), with two interfaces", "formula": "Ba20Ga120La20H18N120O59", "method": "Quenched from the melt with the learned potential PET-MAD, and partly relaxed in r²SCAN with the channel's inner planes held. The barriers use this stack's line-up, HSE06 edges for the channel, and dielectric-dependent PBE0 edges for the vibrating glass. The channel is two mirrored halves, whose backs are capped with hydrogen and face each other across a gap.", "check_against_measurements": {"summary": "Barriers for holes were compared with 18 photoemission values from three groups, mostly of simple oxides on GaN. A change of insulator within one group's values was 0.63 eV off, against 1.03 eV for predicting no change, but among the metal oxides alone it was hardly better than predicting no change. Barriers for electrons failed the same check (1.6 eV off, no better than no change), and oxynitrides, the interface's own dipole and the other properties are unchecked.", "properties": {"barrier for holes": {"bar": "missed, with an error in a change of 0.63 eV, where 0.5 was allowed and predicting no change gives 1.03", "least_change_taken_as_resolved": "0.65 eV"}}, "failed": {"barrier for electrons": "an error in a change of 1.63 eV, against a bar of 0.50 and 1.60 for predicting no change"}}, "known_limit": "Against 12 measured cases on GaN and SiC, ten of this method's conduction edges were within about 0.8 eV, as often high as low. MgO's was about 3 eV too low, and that of an oxide of Al and Ti 1.5 eV too high. So a change in the barrier for electrons between insulators was no better than predicting none.", "caveats": ["By our own rule, a cell is partly crystallised if its cations' strongest Bragg peak is over half a perfect crystal's. Glassy ones have 0.15 to 0.4 of it, and some lie between.", "The hybrid's gaps of these glasses can miss those of real films by about 2 eV either way. Silica's is 9.9 eV against a measured 8.9 (Afanas'ev and Stesmans, 2000), and MgO's barriers on GaN are 2.3 eV for holes and 0.1 for electrons, against a measured 1.2 and 2.8 (Supardan and colleagues, 2019)."], "against_photoemission": "This very pair wasn't compared. In the check's La₂O₃ on GaN, the barrier for holes is 0.97 eV below one group's measured value. This design may miss by another amount.", "quench_ps": 13.8, "partly_crystallised": false, "strongest_bragg_peak_of_the_cations": 0.361, "barriers_ev": {"electrons": 0.967, "holes": 0.122}, "r2scan_gap_at_one_k_point_ev": 1.655, "largest_force_left_ev_angstrom": 0.753, "structure_from_learned_potential": {"lattice_angstrom": [[9.567, 5.524, 0.0], [-9.567, 5.524, 0.0], [0.0, 0.0, 50.336]], "sites_fractional": [["Ga", 0.9855, 0.4916, 0.559], ["Ga", 0.164, 0.8299, 0.5582], ["Ga", 0.0068, 0.002, 0.5578], ["Ga", 0.1668, 0.3351, 0.5588], ["Ga", 0.3329, 0.6708, 0.5608], ["Ga", 0.3386, 0.1611, 0.5587], ["Ga", 0.4994, 0.5009, 0.5597], ["Ga", 0.6643, 0.83, 0.5602], ["Ga", 0.5139, 0.0045, 0.5569], ["Ga", 0.669, 0.3356, 0.5472], ["Ga", 0.8335, 0.6714, 0.5555], ["Ga", 0.8373, 0.1697, 0.5471], ["N", 0.1597, 0.6591, 0.5467], ["N", 0.3385, 0.9959, 0.5453], ["N", 0.1745, 0.1707, 0.5456], ["N", 0.3338, 0.5029, 0.5466], ["N", 0.5009, 0.8321, 0.5453], ["N", 0.499, 0.3328, 0.545], ["N", 0.6632, 0.6663, 0.5448], ["N", 0.8338, 0.9991, 0.5454], ["N", 0.6706, 0.1701, 0.5414], ["N", 0.8331, 0.5041, 0.5423], ["N", 0.0026, 0.8362, 0.5439], ["N", 0.0039, 0.3369, 0.5436], ["Ga", 0.1669, 0.6662, 0.5071], ["Ga", 0.3333, 0.999, 0.5063], ["Ga", 0.1677, 0.1675, 0.5065], ["Ga", 0.3337, 0.5014, 0.5071], ["Ga", 0.4996, 0.8317, 0.5065], ["Ga", 0.4962, 0.3336, 0.5051], ["Ga", 0.6653, 0.6663, 0.5062], ["Ga", 0.833, 0.9956, 0.5052], ["Ga", 0.6646, 0.1647, 0.5026], ["Ga", 0.8366, 0.5034, 0.5039], ["Ga", 0.0013, 0.834, 0.5055], ["Ga", 0.0043, 0.3374, 0.5046], ["N", 0.0, 0.5, 0.4931], ["N", 0.1667, 0.8333, 0.4931], ["N", 0.0, 0.0, 0.4931], ["N", 0.1667, 0.3333, 0.4931], ["N", 0.3333, 0.6667, 0.4931], ["N", 0.3333, 0.1667, 0.4931], ["N", 0.5, 0.5, 0.4931], ["N", 0.6667, 0.8333, 0.4931], ["N", 0.5, 0.0, 0.4931], ["N", 0.6667, 0.3333, 0.4931], ["N", 0.8333, 0.6667, 0.4931], ["N", 0.8333, 0.1667, 0.4931], ["Ga", 0.0, 0.5, 0.4542], ["Ga", 0.1667, 0.8333, 0.4542], ["Ga", 0.0, 0.0, 0.4542], ["Ga", 0.1667, 0.3333, 0.4542], ["Ga", 0.3333, 0.6667, 0.4542], ["Ga", 0.3333, 0.1667, 0.4542], ["Ga", 0.5, 0.5, 0.4542], ["Ga", 0.6667, 0.8333, 0.4542], ["Ga", 0.5, 0.0, 0.4542], ["Ga", 0.6667, 0.3333, 0.4542], ["Ga", 0.8333, 0.6667, 0.4542], ["Ga", 0.8333, 0.1667, 0.4542], ["N", 0.1667, 0.6667, 0.4415], ["N", 0.3333, 1.0, 0.4415], ["N", 0.1667, 0.1667, 0.4415], ["N", 0.3333, 0.5, 0.4415], ["N", 0.5, 0.8333, 0.4415], ["N", 0.5, 0.3333, 0.4415], ["N", 0.6667, 0.6667, 0.4415], ["N", 0.8333, 1.0, 0.4415], ["N", 0.6667, 0.1667, 0.4415], ["N", 0.8333, 0.5, 0.4415], ["N", 0.0, 0.8333, 0.4415], ["N", 1.0, 0.3333, 0.4415], ["Ga", 0.1667, 0.6667, 0.4026], ["Ga", 0.3333, 1.0, 0.4026], ["Ga", 0.1667, 0.1667, 0.4026], ["Ga", 0.3333, 0.5, 0.4026], ["Ga", 0.5, 0.8333, 0.4026], ["Ga", 0.5, 0.3333, 0.4026], ["Ga", 0.6667, 0.6667, 0.4026], ["Ga", 0.8333, 1.0, 0.4026], ["Ga", 0.6667, 0.1667, 0.4026], ["Ga", 0.8333, 0.5, 0.4026], ["Ga", 0.0, 0.8333, 0.4026], ["Ga", 1.0, 0.3333, 0.4026], ["N", 0.0, 0.5, 0.3899], ["N", 0.1667, 0.8333, 0.3899], ["N", 0.0, 0.0, 0.3899], ["N", 0.1667, 0.3333, 0.3899], ["N", 0.3333, 0.6667, 0.3899], ["N", 0.3333, 0.1667, 0.3899], ["N", 0.5, 0.5, 0.3899], ["N", 0.6667, 0.8333, 0.3899], ["N", 0.5, 0.0, 0.3899], ["N", 0.6667, 0.3333, 0.3899], ["N", 0.8333, 0.6667, 0.3899], ["N", 0.8333, 0.1667, 0.3899], ["Ga", 0.0, 0.5, 0.351], ["Ga", 0.1667, 0.8333, 0.351], ["Ga", 0.0, 0.0, 0.351], ["Ga", 0.1667, 0.3333, 0.351], ["Ga", 0.3333, 0.6667, 0.351], ["Ga", 0.3333, 0.1667, 0.351], ["Ga", 0.5, 0.5, 0.351], ["Ga", 0.6667, 0.8333, 0.351], ["Ga", 0.5, 0.0, 0.351], ["Ga", 0.6667, 0.3333, 0.351], ["Ga", 0.8333, 0.6667, 0.351], ["Ga", 0.8333, 0.1667, 0.351], ["N", 0.1667, 0.6667, 0.3383], ["N", 0.3333, 1.0, 0.3383], ["N", 0.1667, 0.1667, 0.3383], ["N", 0.3333, 0.5, 0.3383], ["N", 0.5, 0.8333, 0.3383], ["N", 0.5, 0.3333, 0.3383], ["N", 0.6667, 0.6667, 0.3383], ["N", 0.8333, 1.0, 0.3383], ["N", 0.6667, 0.1667, 0.3383], ["N", 0.8333, 0.5, 0.3383], ["N", 0.0, 0.8333, 0.3383], ["N", 1.0, 0.3333, 0.3383], ["H", 0.3333, 1.0, 0.318], ["H", 0.1667, 0.1667, 0.318], ["H", 0.3333, 0.5, 0.318], ["H", 0.5, 0.8333, 0.318], ["H", 0.6667, 0.6667, 0.318], ["H", 0.6667, 0.1667, 0.318], ["H", 0.8333, 0.5, 0.318], ["H", 0.0, 0.8333, 0.318], ["H", 1.0, 0.3333, 0.318], ["Ga", 0.9987, 0.4911, 0.9974], ["Ga", 0.1547, 0.8296, 0.9975], ["Ga", 0.9921, 0.0029, 0.9975], ["Ga", 0.1785, 0.3377, 0.9986], ["Ga", 0.3339, 0.6782, 0.996], ["Ga", 0.3288, 0.1623, 0.0112], ["Ga", 0.5155, 0.5034, 0.0024], ["Ga", 0.6618, 0.832, 0.9978], ["Ga", 0.4949, 0.021, 0.9984], ["Ga", 0.6661, 0.3492, 0.0031], ["Ga", 0.8166, 0.6513, 0.0035], ["Ga", 0.8199, 0.1623, 0.999], ["N", 0.1619, 0.6648, 0.0106], ["N", 0.3207, 0.9911, 0.0142], ["N", 0.1618, 0.1648, 0.0133], ["N", 0.3439, 0.5098, 0.0104], ["N", 0.4995, 0.8473, 0.01], ["N", 0.4936, 0.3308, 0.0156], ["N", 0.6653, 0.6741, 0.0152], ["N", 0.8266, 0.999, 0.0118], ["N", 0.6641, 0.1784, 0.0131], ["N", 0.8422, 0.5006, 0.0144], ["N", 0.987, 0.8295, 0.0107], ["N", 0.0023, 0.3267, 0.011], ["Ga", 0.1659, 0.6659, 0.0501], ["Ga", 0.3323, 0.9949, 0.0529], ["Ga", 0.162, 0.1664, 0.0526], ["Ga", 0.3344, 0.5023, 0.0506], ["Ga", 0.5001, 0.8348, 0.0499], ["Ga", 0.5015, 0.3352, 0.0543], ["Ga", 0.6669, 0.6691, 0.0531], ["Ga", 0.8319, 0.9993, 0.0508], ["Ga", 0.6667, 0.1672, 0.0517], ["Ga", 0.8363, 0.5004, 0.0528], ["Ga", 0.9993, 0.8339, 0.0507], ["Ga", 0.9997, 0.3324, 0.0504], ["N", 0.0, 0.5, 0.0643], ["N", 0.1667, 0.8333, 0.0643], ["N", 0.0, 0.0, 0.0643], ["N", 0.1667, 0.3333, 0.0643], ["N", 0.3333, 0.6667, 0.0643], ["N", 0.3333, 0.1667, 0.0643], ["N", 0.5, 0.5, 0.0643], ["N", 0.6667, 0.8333, 0.0643], ["N", 0.5, 0.0, 0.0643], ["N", 0.6667, 0.3333, 0.0643], ["N", 0.8333, 0.6667, 0.0643], ["N", 0.8333, 0.1667, 0.0643], ["Ga", 0.0, 0.5, 0.1032], ["Ga", 0.1667, 0.8333, 0.1032], ["Ga", 0.0, 0.0, 0.1032], ["Ga", 0.1667, 0.3333, 0.1032], ["Ga", 0.3333, 0.6667, 0.1032], ["Ga", 0.3333, 0.1667, 0.1032], ["Ga", 0.5, 0.5, 0.1032], ["Ga", 0.6667, 0.8333, 0.1032], ["Ga", 0.5, 0.0, 0.1032], ["Ga", 0.6667, 0.3333, 0.1032], ["Ga", 0.8333, 0.6667, 0.1032], ["Ga", 0.8333, 0.1667, 0.1032], ["N", 0.1667, 0.6667, 0.1159], ["N", 0.3333, 1.0, 0.1159], ["N", 0.1667, 0.1667, 0.1159], ["N", 0.3333, 0.5, 0.1159], ["N", 0.5, 0.8333, 0.1159], ["N", 0.5, 0.3333, 0.1159], ["N", 0.6667, 0.6667, 0.1159], ["N", 0.8333, 1.0, 0.1159], ["N", 0.6667, 0.1667, 0.1159], ["N", 0.8333, 0.5, 0.1159], ["N", 0.0, 0.8333, 0.1159], ["N", 1.0, 0.3333, 0.1159], ["Ga", 0.1667, 0.6667, 0.1548], ["Ga", 0.3333, 1.0, 0.1548], ["Ga", 0.1667, 0.1667, 0.1548], ["Ga", 0.3333, 0.5, 0.1548], ["Ga", 0.5, 0.8333, 0.1548], ["Ga", 0.5, 0.3333, 0.1548], ["Ga", 0.6667, 0.6667, 0.1548], ["Ga", 0.8333, 1.0, 0.1548], ["Ga", 0.6667, 0.1667, 0.1548], ["Ga", 0.8333, 0.5, 0.1548], ["Ga", 0.0, 0.8333, 0.1548], ["Ga", 1.0, 0.3333, 0.1548], ["N", 0.0, 0.5, 0.1675], ["N", 0.1667, 0.8333, 0.1675], ["N", 0.0, 0.0, 0.1675], ["N", 0.1667, 0.3333, 0.1675], ["N", 0.3333, 0.6667, 0.1675], ["N", 0.3333, 0.1667, 0.1675], ["N", 0.5, 0.5, 0.1675], ["N", 0.6667, 0.8333, 0.1675], ["N", 0.5, 0.0, 0.1675], ["N", 0.6667, 0.3333, 0.1675], ["N", 0.8333, 0.6667, 0.1675], ["N", 0.8333, 0.1667, 0.1675], ["Ga", 0.0, 0.5, 0.2064], ["Ga", 0.1667, 0.8333, 0.2064], ["Ga", 0.0, 0.0, 0.2064], ["Ga", 0.1667, 0.3333, 0.2064], ["Ga", 0.3333, 0.6667, 0.2064], ["Ga", 0.3333, 0.1667, 0.2064], ["Ga", 0.5, 0.5, 0.2064], ["Ga", 0.6667, 0.8333, 0.2064], ["Ga", 0.5, 0.0, 0.2064], ["Ga", 0.6667, 0.3333, 0.2064], ["Ga", 0.8333, 0.6667, 0.2064], ["Ga", 0.8333, 0.1667, 0.2064], ["N", 0.1667, 0.6667, 0.2191], ["N", 0.3333, 1.0, 0.2191], ["N", 0.1667, 0.1667, 0.2191], ["N", 0.3333, 0.5, 0.2191], ["N", 0.5, 0.8333, 0.2191], ["N", 0.5, 0.3333, 0.2191], ["N", 0.6667, 0.6667, 0.2191], ["N", 0.8333, 1.0, 0.2191], ["N", 0.6667, 0.1667, 0.2191], ["N", 0.8333, 0.5, 0.2191], ["N", 0.0, 0.8333, 0.2191], ["N", 1.0, 0.3333, 0.2191], ["H", 0.3333, 1.0, 0.2394], ["H", 0.1667, 0.1667, 0.2394], ["H", 0.3333, 0.5, 0.2394], ["H", 0.5, 0.8333, 0.2394], ["H", 0.6667, 0.6667, 0.2394], ["H", 0.6667, 0.1667, 0.2394], ["H", 0.8333, 0.5, 0.2394], ["H", 0.0, 0.8333, 0.2394], ["H", 1.0, 0.3333, 0.2394], ["Ba", 0.4211, 0.5414, 0.9389], ["Ba", 0.7068, 0.0994, 0.6756], ["O", 0.4141, 0.0018, 0.6593], ["O", 0.8425, 0.9387, 0.776], ["O", 0.2227, 0.0696, 0.9081], ["O", 0.8354, 0.6101, 0.7074], ["O", 0.6731, 0.8346, 0.5963], ["Ba", 0.0469, 0.7943, 0.7421], ["O", 0.6478, 0.7822, 0.9625], ["O", 0.9528, 0.3048, 0.652], ["O", 0.4774, 0.0933, 0.9658], ["O", 0.8262, 0.5509, 0.9184], ["O", 0.1394, 0.2721, 0.7761], ["O", 0.5029, 0.4826, 0.5962], ["O", 0.4798, 0.6607, 0.8142], ["O", 0.9085, 0.4264, 0.5921], ["O", 0.308, 0.177, 0.8485], ["O", 0.3364, 0.4825, 0.8878], ["La", 0.3305, 0.2963, 0.7509], ["Ba", 0.7027, 0.1237, 0.8732], ["O", 0.318, 0.2785, 0.6606], ["Ba", 0.1689, 0.5143, 0.7554], ["Ba", 0.5634, 0.2897, 0.8261], ["O", 0.5847, 0.2279, 0.8975], ["O", 0.7703, 0.6167, 0.6443], ["Ba", 0.2796, 0.748, 0.6797], ["O", 0.3284, 0.6905, 0.9598], ["Ba", 0.2742, 0.3823, 0.8197], ["O", 0.2915, 0.547, 0.6513], ["O", 0.8886, 0.074, 0.7012], ["O", 0.0943, 0.6966, 0.8788], ["O", 0.4942, 0.3529, 0.7167], ["La", 0.9885, 0.2476, 0.9438], ["Ba", 0.8174, 0.1592, 0.8046], ["La", 0.8342, 0.6098, 0.8719], ["O", 0.0632, 0.663, 0.6479], ["O", 0.1377, 0.0629, 0.7366], ["O", 0.2141, 0.3326, 0.9628], ["O", 0.9683, 0.4492, 0.9616], ["Ba", 0.8242, 0.827, 0.6832], ["Ba", 0.8437, 0.0882, 0.6112], ["O", 0.5792, 0.0481, 0.5913], ["O", 0.0137, 0.0258, 0.6476], ["Ba", 0.5574, 0.7049, 0.8652], ["La", 0.2166, 0.2003, 0.6187], ["Ba", 0.5468, 0.9278, 0.9398], ["La", 0.8549, 0.492, 0.6731], ["La", 0.7274, 0.4248, 0.7407], ["La", 0.091, 0.241, 0.6782], ["La", 0.6855, 0.4397, 0.6109], ["La", 0.2646, 0.1124, 0.95], ["Ba", 0.0141, 0.0526, 0.8789], ["O", 0.1444, 0.8579, 0.9618], ["La", 0.4127, 0.3131, 0.8866], ["O", 0.8663, 0.7198, 0.8272], ["Ba", 0.1092, 0.6611, 0.9323], ["O", 0.1835, 0.3511, 0.7172], ["O", 0.5967, 0.7939, 0.665], ["O", 0.8143, 0.803, 0.8896], ["O", 0.3396, 0.6922, 0.5976], ["O", 0.713, 0.2914, 0.7017], ["La", 0.9907, 0.9238, 0.8077], ["La", 0.6122, 0.6413, 0.7819], ["La", 0.3818, 0.9525, 0.6146], ["O", 0.4994, 0.8877, 0.8903], ["O", 0.4896, 0.3873, 0.7861], ["O", 0.8352, 0.6538, 0.591], ["Ba", 0.3105, 0.9455, 0.8761], ["O", 0.5932, 0.4826, 0.8614], ["O", 0.178, 0.6877, 0.7226], ["O", 0.7754, 0.136, 0.9632], ["O", 0.572, 0.0538, 0.8259], ["O", 0.9594, 0.0864, 0.832], ["O", 0.6495, 0.317, 0.6484], ["O", 0.8057, 0.6132, 0.7685], ["O", 0.8695, 0.3776, 0.7694], ["La", 0.5095, 0.6654, 0.6256], ["O", 0.4422, 0.5673, 0.749], ["Ba", 0.0882, 0.475, 0.8667], ["La", 0.6719, 0.3423, 0.9367], ["O", 0.9481, 0.2287, 0.8999], ["O", 0.4561, 0.3285, 0.9344], ["O", 0.0099, 0.0397, 0.9613], ["La", 0.9733, 0.1154, 0.7455], ["Ba", 0.8539, 0.7867, 0.9387], ["Ba", 0.3563, 0.8065, 0.8097], ["O", 0.1196, 0.8038, 0.792], ["O", 0.8426, 0.416, 0.8416], ["O", 0.1632, 0.8351, 0.5947], ["O", 0.1488, 0.5458, 0.8162], ["Ba", 0.4381, 0.5402, 0.6989], ["O", 0.3627, 0.1501, 0.5951], ["La", 0.4719, 0.2202, 0.6795], ["O", 0.1367, 0.327, 0.595], ["La", 0.9461, 0.5679, 0.8046], ["La", 0.9762, 0.805, 0.6221], ["La", 0.1099, 0.505, 0.6224], ["O", 0.6648, 0.4977, 0.9779], ["O", 0.0142, 0.0103, 0.5937]]}, "structure_after_r2scan": {"lattice_angstrom": [[9.567, 5.524, 0.0], [-9.567, 5.524, 0.0], [0.0, 0.0, 50.336]], "sites_fractional": [["Ga", 0.9922, 0.4953, 0.5598], ["Ga", 0.1691, 0.8316, 0.5585], ["Ga", 0.0099, 0.0031, 0.559], ["Ga", 0.1732, 0.3376, 0.5588], ["Ga", 0.3371, 0.6706, 0.5609], ["Ga", 0.3421, 0.1606, 0.559], ["Ga", 0.5054, 0.5007, 0.5604], ["Ga", 0.6672, 0.8302, 0.5593], ["Ga", 0.516, 0.0042, 0.5572], ["Ga", 0.6712, 0.3365, 0.5488], ["Ga", 0.8382, 0.6737, 0.5567], ["Ga", 0.8392, 0.1702, 0.5498], ["N", 0.1644, 0.6606, 0.5464], ["N", 0.3421, 0.9968, 0.545], ["N", 0.1773, 0.1708, 0.5458], ["N", 0.3402, 0.5044, 0.5464], ["N", 0.5038, 0.8329, 0.5449], ["N", 0.5013, 0.3323, 0.5448], ["N", 0.668, 0.6662, 0.5448], ["N", 0.8377, 0.0008, 0.5455], ["N", 0.6737, 0.1714, 0.542], ["N", 0.8363, 0.5047, 0.5432], ["N", 0.0067, 0.8381, 0.5443], ["N", 0.0063, 0.3369, 0.5444], ["Ga", 0.1673, 0.6662, 0.5073], ["Ga", 0.3337, 0.9992, 0.5065], ["Ga", 0.1682, 0.1675, 0.5069], ["Ga", 0.3349, 0.5018, 0.5073], ["Ga", 0.4997, 0.8319, 0.5066], ["Ga", 0.4969, 0.3335, 0.5055], ["Ga", 0.666, 0.6661, 0.5065], ["Ga", 0.8337, 0.9969, 0.5058], ["Ga", 0.6655, 0.1651, 0.5034], ["Ga", 0.8366, 0.5034, 0.5048], ["Ga", 0.0017, 0.8344, 0.5061], ["Ga", 0.0037, 0.3367, 0.5054], ["N", 0.0, 0.5, 0.4931], ["N", 0.1667, 0.8333, 0.4931], ["N", 0.0, 0.0, 0.4931], ["N", 0.1667, 0.3333, 0.4931], ["N", 0.3333, 0.6667, 0.4931], ["N", 0.3333, 0.1667, 0.4931], ["N", 0.5, 0.5, 0.4931], ["N", 0.6667, 0.8333, 0.4931], ["N", 0.5, 0.0, 0.4931], ["N", 0.6667, 0.3333, 0.4931], ["N", 0.8333, 0.6667, 0.4931], ["N", 0.8333, 0.1667, 0.4931], ["Ga", 0.0, 0.5, 0.4542], ["Ga", 0.1667, 0.8333, 0.4542], ["Ga", 0.0, 0.0, 0.4542], ["Ga", 0.1667, 0.3333, 0.4542], ["Ga", 0.3333, 0.6667, 0.4542], ["Ga", 0.3333, 0.1667, 0.4542], ["Ga", 0.5, 0.5, 0.4542], ["Ga", 0.6667, 0.8333, 0.4542], ["Ga", 0.5, 0.0, 0.4542], ["Ga", 0.6667, 0.3333, 0.4542], ["Ga", 0.8333, 0.6667, 0.4542], ["Ga", 0.8333, 0.1667, 0.4542], ["N", 0.1667, 0.6667, 0.4415], ["N", 0.3333, 1.0, 0.4415], ["N", 0.1667, 0.1667, 0.4415], ["N", 0.3333, 0.5, 0.4415], ["N", 0.5, 0.8333, 0.4415], ["N", 0.5, 0.3333, 0.4415], ["N", 0.6667, 0.6667, 0.4415], ["N", 0.8333, 1.0, 0.4415], ["N", 0.6667, 0.1667, 0.4415], ["N", 0.8333, 0.5, 0.4415], ["N", 0.0, 0.8333, 0.4415], ["N", 1.0, 0.3333, 0.4415], ["Ga", 0.1667, 0.6667, 0.4026], ["Ga", 0.3333, 1.0, 0.4026], ["Ga", 0.1667, 0.1667, 0.4026], ["Ga", 0.3333, 0.5, 0.4026], ["Ga", 0.5, 0.8333, 0.4026], ["Ga", 0.5, 0.3333, 0.4026], ["Ga", 0.6667, 0.6667, 0.4026], ["Ga", 0.8333, 1.0, 0.4026], ["Ga", 0.6667, 0.1667, 0.4026], ["Ga", 0.8333, 0.5, 0.4026], ["Ga", 0.0, 0.8333, 0.4026], ["Ga", 1.0, 0.3333, 0.4026], ["N", 0.0, 0.5, 0.3899], ["N", 0.1667, 0.8333, 0.3899], ["N", 0.0, 0.0, 0.3899], ["N", 0.1667, 0.3333, 0.3899], ["N", 0.3333, 0.6667, 0.3899], ["N", 0.3333, 0.1667, 0.3899], ["N", 0.5, 0.5, 0.3899], ["N", 0.6667, 0.8333, 0.3899], ["N", 0.5, 0.0, 0.3899], ["N", 0.6667, 0.3333, 0.3899], ["N", 0.8333, 0.6667, 0.3899], ["N", 0.8333, 0.1667, 0.3899], ["Ga", 0.0, 0.5, 0.351], ["Ga", 0.1667, 0.8333, 0.351], ["Ga", 0.0, 0.0, 0.351], ["Ga", 0.1667, 0.3333, 0.351], ["Ga", 0.3333, 0.6667, 0.351], ["Ga", 0.3333, 0.1667, 0.351], ["Ga", 0.5, 0.5, 0.351], ["Ga", 0.6667, 0.8333, 0.351], ["Ga", 0.5, 0.0, 0.351], ["Ga", 0.6667, 0.3333, 0.351], ["Ga", 0.8333, 0.6667, 0.351], ["Ga", 0.8333, 0.1667, 0.351], ["N", 0.1667, 0.6667, 0.3383], ["N", 0.3333, 1.0, 0.3383], ["N", 0.1667, 0.1667, 0.3383], ["N", 0.3333, 0.5, 0.3383], ["N", 0.5, 0.8333, 0.3383], ["N", 0.5, 0.3333, 0.3383], ["N", 0.6667, 0.6667, 0.3383], ["N", 0.8333, 1.0, 0.3383], ["N", 0.6667, 0.1667, 0.3383], ["N", 0.8333, 0.5, 0.3383], ["N", 0.0, 0.8333, 0.3383], ["N", 1.0, 0.3333, 0.3383], ["H", 0.3333, 1.0, 0.318], ["H", 0.1667, 0.1667, 0.318], ["H", 0.3333, 0.5, 0.318], ["H", 0.5, 0.8333, 0.318], ["H", 0.6667, 0.6667, 0.318], ["H", 0.6667, 0.1667, 0.318], ["H", 0.8333, 0.5, 0.318], ["H", 0.0, 0.8333, 0.318], ["H", 1.0, 0.3333, 0.318], ["Ga", 0.9936, 0.4865, 0.9978], ["Ga", 0.1573, 0.8316, 0.9982], ["Ga", 0.9924, 0.001, 0.9972], ["Ga", 0.175, 0.3322, 0.9976], ["Ga", 0.3291, 0.6734, 0.9959], ["Ga", 0.3459, 0.1603, 0.0039], ["Ga", 0.5147, 0.504, 0.0016], ["Ga", 0.6579, 0.8317, 0.9972], ["Ga", 0.4928, 0.0194, 0.0016], ["Ga", 0.6613, 0.3451, 0.0034], ["Ga", 0.8137, 0.6496, 0.0029], ["Ga", 0.8152, 0.1587, 0.9995], ["N", 0.1579, 0.6613, 0.0107], ["N", 0.318, 0.986, 0.016], ["N", 0.171, 0.162, 0.0109], ["N", 0.3403, 0.5064, 0.0098], ["N", 0.4958, 0.8447, 0.0102], ["N", 0.4936, 0.3339, 0.016], ["N", 0.6637, 0.675, 0.0149], ["N", 0.8258, 0.9972, 0.0117], ["N", 0.6632, 0.1769, 0.0142], ["N", 0.8376, 0.4979, 0.0143], ["N", 0.9856, 0.8272, 0.0105], ["N", 0.9993, 0.3223, 0.011], ["Ga", 0.1654, 0.6662, 0.05], ["Ga", 0.3311, 0.9972, 0.0532], ["Ga", 0.1666, 0.166, 0.0506], ["Ga", 0.3341, 0.5015, 0.0501], ["Ga", 0.4993, 0.8344, 0.05], ["Ga", 0.4991, 0.3336, 0.0537], ["Ga", 0.6664, 0.6687, 0.0527], ["Ga", 0.8321, 0.9988, 0.0505], ["Ga", 0.6671, 0.1677, 0.0524], ["Ga", 0.8356, 0.5001, 0.0525], ["Ga", 0.9987, 0.8335, 0.0504], ["Ga", 0.9999, 0.3317, 0.0503], ["N", 0.0, 0.5, 0.0643], ["N", 0.1667, 0.8333, 0.0643], ["N", 0.0, 0.0, 0.0643], ["N", 0.1667, 0.3333, 0.0643], ["N", 0.3333, 0.6667, 0.0643], ["N", 0.3333, 0.1667, 0.0643], ["N", 0.5, 0.5, 0.0643], ["N", 0.6667, 0.8333, 0.0643], ["N", 0.5, 0.0, 0.0643], ["N", 0.6667, 0.3333, 0.0643], ["N", 0.8333, 0.6667, 0.0643], ["N", 0.8333, 0.1667, 0.0643], ["Ga", 0.0, 0.5, 0.1032], ["Ga", 0.1667, 0.8333, 0.1032], ["Ga", 0.0, 0.0, 0.1032], ["Ga", 0.1667, 0.3333, 0.1032], ["Ga", 0.3333, 0.6667, 0.1032], ["Ga", 0.3333, 0.1667, 0.1032], ["Ga", 0.5, 0.5, 0.1032], ["Ga", 0.6667, 0.8333, 0.1032], ["Ga", 0.5, 0.0, 0.1032], ["Ga", 0.6667, 0.3333, 0.1032], ["Ga", 0.8333, 0.6667, 0.1032], ["Ga", 0.8333, 0.1667, 0.1032], ["N", 0.1667, 0.6667, 0.1159], ["N", 0.3333, 1.0, 0.1159], ["N", 0.1667, 0.1667, 0.1159], ["N", 0.3333, 0.5, 0.1159], ["N", 0.5, 0.8333, 0.1159], ["N", 0.5, 0.3333, 0.1159], ["N", 0.6667, 0.6667, 0.1159], ["N", 0.8333, 1.0, 0.1159], ["N", 0.6667, 0.1667, 0.1159], ["N", 0.8333, 0.5, 0.1159], ["N", 0.0, 0.8333, 0.1159], ["N", 1.0, 0.3333, 0.1159], ["Ga", 0.1667, 0.6667, 0.1548], ["Ga", 0.3333, 1.0, 0.1548], ["Ga", 0.1667, 0.1667, 0.1548], ["Ga", 0.3333, 0.5, 0.1548], ["Ga", 0.5, 0.8333, 0.1548], ["Ga", 0.5, 0.3333, 0.1548], ["Ga", 0.6667, 0.6667, 0.1548], ["Ga", 0.8333, 1.0, 0.1548], ["Ga", 0.6667, 0.1667, 0.1548], ["Ga", 0.8333, 0.5, 0.1548], ["Ga", 0.0, 0.8333, 0.1548], ["Ga", 1.0, 0.3333, 0.1548], ["N", 0.0, 0.5, 0.1675], ["N", 0.1667, 0.8333, 0.1675], ["N", 0.0, 0.0, 0.1675], ["N", 0.1667, 0.3333, 0.1675], ["N", 0.3333, 0.6667, 0.1675], ["N", 0.3333, 0.1667, 0.1675], ["N", 0.5, 0.5, 0.1675], ["N", 0.6667, 0.8333, 0.1675], ["N", 0.5, 0.0, 0.1675], ["N", 0.6667, 0.3333, 0.1675], ["N", 0.8333, 0.6667, 0.1675], ["N", 0.8333, 0.1667, 0.1675], ["Ga", 0.0, 0.5, 0.2064], ["Ga", 0.1667, 0.8333, 0.2064], ["Ga", 0.0, 0.0, 0.2064], ["Ga", 0.1667, 0.3333, 0.2064], ["Ga", 0.3333, 0.6667, 0.2064], ["Ga", 0.3333, 0.1667, 0.2064], ["Ga", 0.5, 0.5, 0.2064], ["Ga", 0.6667, 0.8333, 0.2064], ["Ga", 0.5, 0.0, 0.2064], ["Ga", 0.6667, 0.3333, 0.2064], ["Ga", 0.8333, 0.6667, 0.2064], ["Ga", 0.8333, 0.1667, 0.2064], ["N", 0.1667, 0.6667, 0.2191], ["N", 0.3333, 1.0, 0.2191], ["N", 0.1667, 0.1667, 0.2191], ["N", 0.3333, 0.5, 0.2191], ["N", 0.5, 0.8333, 0.2191], ["N", 0.5, 0.3333, 0.2191], ["N", 0.6667, 0.6667, 0.2191], ["N", 0.8333, 1.0, 0.2191], ["N", 0.6667, 0.1667, 0.2191], ["N", 0.8333, 0.5, 0.2191], ["N", 0.0, 0.8333, 0.2191], ["N", 1.0, 0.3333, 0.2191], ["H", 0.3333, 1.0, 0.2394], ["H", 0.1667, 0.1667, 0.2394], ["H", 0.3333, 0.5, 0.2394], ["H", 0.5, 0.8333, 0.2394], ["H", 0.6667, 0.6667, 0.2394], ["H", 0.6667, 0.1667, 0.2394], ["H", 0.8333, 0.5, 0.2394], ["H", 0.0, 0.8333, 0.2394], ["H", 1.0, 0.3333, 0.2394], ["Ba", 0.3984, 0.5335, 0.9353], ["Ba", 0.7443, 0.1349, 0.6736], ["O", 0.4301, 0.0142, 0.6597], ["O", 0.8567, 0.9228, 0.7754], ["O", 0.2033, 0.0519, 0.9046], ["O", 0.8125, 0.624, 0.7118], ["O", 0.6755, 0.8291, 0.595], ["Ba", 0.04, 0.7971, 0.7429], ["O", 0.6278, 0.7816, 0.9621], ["O", 0.9943, 0.2888, 0.6503], ["O", 0.4588, 0.1377, 0.9745], ["O", 0.8092, 0.5472, 0.9189], ["O", 0.142, 0.2823, 0.7748], ["O", 0.5181, 0.4818, 0.5964], ["O", 0.5052, 0.6616, 0.8126], ["O", 0.9246, 0.4411, 0.5936], ["O", 0.3211, 0.155, 0.8452], ["O", 0.3248, 0.4585, 0.8842], ["La", 0.3329, 0.2939, 0.7494], ["Ba", 0.681, 0.107, 0.8732], ["O", 0.3504, 0.2926, 0.6595], ["Ba", 0.1646, 0.5111, 0.75], ["Ba", 0.5717, 0.2879, 0.8216], ["O", 0.5674, 0.2034, 0.9012], ["O", 0.7945, 0.6349, 0.6473], ["Ba", 0.3008, 0.7597, 0.6807], ["O", 0.3154, 0.6853, 0.96], ["Ba", 0.2805, 0.3942, 0.818], ["O", 0.3173, 0.57, 0.6528], ["O", 0.9046, 0.0829, 0.7022], ["O", 0.0794, 0.6691, 0.8832], ["O", 0.4989, 0.3433, 0.717], ["La", 0.9631, 0.2344, 0.9434], ["Ba", 0.8527, 0.1998, 0.8076], ["La", 0.8337, 0.6025, 0.872], ["O", 0.0892, 0.6732, 0.649], ["O", 0.139, 0.0672, 0.7381], ["O", 0.194, 0.327, 0.9611], ["O", 0.9526, 0.4397, 0.9624], ["Ba", 0.8291, 0.8371, 0.6829], ["Ba", 0.8388, 0.0604, 0.6167], ["O", 0.5849, 0.0452, 0.5913], ["O", 0.0427, 0.0201, 0.6498], ["Ba", 0.5453, 0.6869, 0.8643], ["La", 0.2306, 0.2075, 0.6187], ["Ba", 0.5148, 0.923, 0.9396], ["La", 0.8939, 0.53, 0.6825], ["La", 0.7281, 0.4253, 0.7457], ["La", 0.1174, 0.2297, 0.6801], ["La", 0.717, 0.4586, 0.6145], ["La", 0.2389, 0.1111, 0.9461], ["Ba", 0.9941, 0.031, 0.8763], ["O", 0.1622, 0.8736, 0.9627], ["La", 0.4076, 0.2932, 0.8831], ["O", 0.9417, 0.7657, 0.8343], ["Ba", 0.0889, 0.657, 0.934], ["O", 0.2168, 0.3655, 0.7166], ["O", 0.6322, 0.838, 0.658], ["O", 0.7889, 0.7852, 0.8891], ["O", 0.3456, 0.689, 0.5974], ["O", 0.7536, 0.3189, 0.706], ["La", 0.0321, 0.9473, 0.8072], ["La", 0.6355, 0.6618, 0.7781], ["La", 0.392, 0.9498, 0.6158], ["O", 0.4804, 0.8692, 0.8911], ["O", 0.5301, 0.3915, 0.7778], ["O", 0.8504, 0.6673, 0.5921], ["Ba", 0.2809, 0.9147, 0.8719], ["O", 0.5933, 0.4683, 0.8593], ["O", 0.1145, 0.6507, 0.7145], ["O", 0.751, 0.1266, 0.9644], ["O", 0.5895, 0.0557, 0.8241], ["O", 0.0032, 0.1161, 0.8304], ["O", 0.7013, 0.3356, 0.6511], ["O", 0.8326, 0.6246, 0.774], ["O", 0.8889, 0.3906, 0.7726], ["La", 0.5202, 0.6678, 0.6249], ["O", 0.4593, 0.6015, 0.7468], ["Ba", 0.0851, 0.4575, 0.8678], ["La", 0.6542, 0.342, 0.9375], ["O", 0.9281, 0.2069, 0.8997], ["O", 0.4379, 0.3272, 0.9319], ["O", 0.993, 0.0306, 0.9607], ["La", 0.9688, 0.1107, 0.7472], ["Ba", 0.8247, 0.7773, 0.9376], ["Ba", 0.3912, 0.8162, 0.8049], ["O", 0.154, 0.8158, 0.7906], ["O", 0.85, 0.4127, 0.8405], ["O", 0.1774, 0.8385, 0.5946], ["O", 0.1735, 0.5564, 0.8192], ["Ba", 0.4674, 0.5441, 0.6984], ["O", 0.3671, 0.1472, 0.5951], ["La", 0.5051, 0.2377, 0.6784], ["O", 0.1596, 0.3407, 0.595], ["La", 0.9774, 0.5881, 0.8063], ["La", 0.0005, 0.811, 0.6242], ["La", 0.1238, 0.5031, 0.6245], ["O", 0.6627, 0.5025, 0.9772], ["O", 0.0209, 0.0141, 0.5948]]}, "definitions": "The barrier for holes is the channel's valence edge less the insulator's, and that for electrons is the insulator's conduction edge less the channel's. By our own rule, the glass's valence edge passes over one filled level for every 20 anions, which in oxides usually puts it 0.2 to 0.7 eV under the highest, and with nitrogen can put it further. Its conduction edge passes over up to as many empty levels that are spread over fewer than ten atoms.", "run_times": ["r²SCAN and HSE06 on the channel's crystal (4 atoms): 11 s on 16 vCPUs (Intel Xeon).", "melt, quench and vibrations of the glass with PET-MAD, 6 runs (90 atoms): 2,168 to 2,321 s each on 4 vCPUs (AMD EPYC).", "r²SCAN relaxation of the glass in the DFT code, 6 runs (90 atoms): 273 to 904 s each on 16 vCPUs (AMD EPYC, Intel Xeon).", "levels of the glass in the DFT code, once with HSE06 and twice with dielectric-dependent PBE0, 6 runs (90 atoms): 292 to 607 s each on 16 vCPUs (AMD EPYC, Intel Xeon).", "melt and quench of the insulator on the channel with PET-MAD, 10 runs (267 atoms): 807 to 1,455 s each on 16 vCPUs (AMD EPYC).", "r²SCAN relaxation of the stack in the DFT code, 10 runs (357 atoms): 957 to 1,558 s each on 16 vCPUs (Intel Xeon)."]}